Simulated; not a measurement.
{"formula": "Sr3YCo2O8", "space_group": "Pm", "property": "orbital make-up of the electronic states", "method": {"name": "r²SCAN+U (U = 2.3 eV on Co), with Löwdin's projections of the states", "program": "our DFT code", "known_error": "In our tests on eleven compounds of Cr to Ni, VASP's U, which acts on other orbitals than our DFT code's, gave the d states 1 to 9 points more of the valence edge, in one made the lowest empty state another band's, and moved the d states' centre up by up to 0.4 eV and the anion's p down by up to 0.6 in the five where those were compared, while another choice of orbitals often changes a share by 10 to 60% of itself."}, "notes": ["Our DFT code projects the states on free atoms' orbitals, made orthogonal by Löwdin's method, and our own script averages over energy, so counts and shares are approximate.", "A shell's centre is the mean energy of the middle 80% of its filled states, over all its element's atoms, and its marks are the means around their 10% and 90% points. Its count includes its share of the bonds, so a formally empty shell has one too.", "What a shell has below the lowest energy that is counted, as in the 2s bands of N, O and F, is left out, so its count can be short.", "Energies are from the Fermi level, and states are counted down to −12 eV. A shell may have gaps between its marks, so its centre is a mean and needn't be a level. Weight in a distant band can pull a mark far out, and the centre too.", "The U lowers the filled states of the shell that it acts on and raises the empty ones, so these figures depend on its size.", "Densities of states are of both spins, and are converged to about 5%, except beside narrow peaks and in dips. Those at the Fermi level are averaged over about 0.1 eV, so beside a steep edge they take in its tail.", "The rest of the states lies in shells that aren't named, such as most elements' outer s, or in no orbital, as between the atoms. Most metals' empty p shells aren't projected on, so their neighbours' counts and shares take in part of that weight.", "The empty d shell of Sr is projected on for the shares, and not for the counts.", "The d shells of Sr and Y are wide enough to take in part of the neighbours' states, so their weight in the filled states and at the Fermi level can be too high.", "The remaining notes are on the crystal's structure and ground state.", "r²SCAN+U can choose the wrong magnetic order, or give one to a crystal that really has none.", "With a U, an order of the d orbitals can distort a crystal far more than it really does."], "caution": "The crystal's structure or ground state is in some doubt; see the notes after the results.", "structure": {"cell": {"a": 5.386, "b": 5.372, "c": 6.627, "beta": 113.9}, "sites": [["Sr", "1a", 0, 0, 0], ["Sr", "1a", 0.2822, 0, 0.5716], ["Sr", "1b", 0.4915, 0.5, 0.9934], ["Y", "1b", 0.7935, 0.5, 0.5502], ["Co", "1a", 0.6388, 0, 0.2837], ["Co", "1b", 0.1378, 0.5, 0.2799], ["O", "1a", 0.4758, 0, 0.9717], ["O", "1a", 0.8072, 0, 0.601], ["O", "1b", 0.2627, 0.5, 0.5971], ["O", "1b", 0.9675, 0.5, 0.9298], ["O", "2c", 0.4087, 0.2607, 0.3044], ["O", "2c", 0.8847, 0.2572, 0.2849]], "relaxed_in": "r²SCAN+U (U = 2.3 eV on Co)", "starting_structure": "a calculated one from the Materials Project"}, "values": {"filled_shells": {"Y 4d": {"electrons_per_atom": 1.2, "centre_eV": -2.85, "lower_mark_eV": -5.2, "upper_mark_eV": -1.3}, "Co 3d": {"electrons_per_atom": 7.0, "centre_eV": -3.79, "lower_mark_eV": -6.1, "upper_mark_eV": -0.9}, "O 2p": {"electrons_per_atom": 5.1, "centre_eV": -2.59, "lower_mark_eV": -5.3, "upper_mark_eV": -1.0}}, "states_at_the_fermi_level_per_eV_per_atom": 0.056, "mean_states_per_eV_per_atom_in_ranges_from_the_fermi_level": {"−1.5 to 0 eV": 0.71, "−0.3 to 0 eV": 0.052, "0 to 0.3 eV": 0.064, "0 to 1.5 eV": 0.082}, "shares_at_the_fermi_level_percent": {"O 2p": 56, "Co 3d": 36, "Sr 4d": 1, "Y 4d": 1, "the rest": 6}, "states_at_the_fermi_level_per_eV_per_atom_of_its_element": {"Sr 4d": 0.004, "Y 4d": 0.005, "Co 3d": 0.14, "O 2p": 0.055}}, "ground_state": {"method": "r²SCAN+U", "program": "our DFT code", "energy_above_hull_meV_per_atom": 39, "magnetic_order": "ferromagnetic", "kind_of_order_is_decided_in_this_method": false}, "notes_on_the_results": {"notes": ["Within 1.5 eV of the Fermi level the density of states, per eV and atom and averaged over about 0.1 eV, is highest (1.35) at the lower end of that range. Within 1.5 eV of the Fermi level it is lowest (0.011) at +1.00 eV.", "The remaining notes are on the crystal's structure and ground state.", "The crystal's relaxation began in space group Amm2 with 14 atoms in the primitive cell, and didn't keep that symmetry.", "Another structure of this formula, one from the Materials Project in space group P1, lies 8 meV per atom below the crystal.", "The magnetic order is undecided, since the lowest states are too close to rank with confidence.", "The electrons with a U may settle in several states, and this is the lowest that a search found in this cell.", "The crystal comes out as a metal with its U, which suits insulators: a U favours moments, and an order of charges or orbitals that would open a gap can be missed."]}, "run_times": {"this_property": ["Our DFT code, r²SCAN+U single point with density of states, 2 runs (14 atoms, 294 k-points, 1,716-point k-mesh for the density of states, spin-polarised): 3.0 to 3.5 min each on 16 vCPUs (AMD EPYC).", "Of these, the runs added for the analysis of the shells (methods run: r²SCAN+U) used 56 vCPU-minutes.", "Of these, the runs added for the analysis of the Fermi level (methods run: r²SCAN+U) used 49 vCPU-minutes.", "A calculation may also rest on runs that weren't added for it."]}}